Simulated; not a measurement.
{"formula": "Co3(N2H4)2(N3)6", "space_group": "P2_1/c", "property": "magnetic ground state among collinear orders", "method": {"name": "r²SCAN", "program": "dft", "known_error": "On insulators without a U in our tests, it told rightly whether a magnet has a net moment or is an antiferromagnet in 124 of 135, missed measured ordered moments by 0.4 μB on average, and gave an order to 9 of 22 that really have none. Its competing phases and elements may have used any of our builds. Put on one zero, their energies agreed within 0.13 meV per atom in nine of ten, but about one magnetic run in fifty ended in another state."}, "notes": ["The moments are spins alone, and a site's is that within a sphere whose radius is about 0.4 of its atom's shortest bond.", "A label such as Co1 counts that element's sites, in the structure's order.", "r²SCAN makes azides too stable beside N₂. So an azide can seem stable though the real one would release energy by giving off N₂."], "caution": "Some of these results are doubtful; see the notes after them.", "structure": {"cell": {"a": 9.75, "b": 6.999, "c": 13.309, "beta": 128.42}, "sites": [["Co", "2a", 0, 0, 0], ["Co", "4e", 0.2963, 0.0474, 0.9202], ["N", "4e", 0.0443, 0.1426, 0.2247], ["N", "4e", 0.0682, 0.5859, 0.3804], ["N", "4e", 0.1545, 0.1949, 0.3281], ["N", "4e", 0.1833, 0.2244, 0.062], ["N", "4e", 0.2068, 0.6648, 0.6531], ["N", "4e", 0.2172, 0.6878, 0.1987], ["N", "4e", 0.2305, 0.5375, 0.2438], ["N", "4e", 0.3415, 0.153, 0.0877], ["N", "4e", 0.4405, 0.5623, 0.118], ["N", "4e", 0.453, 0.6904, 0.07], ["N", "4e", 0.4666, 0.6784, 0.5191], ["H", "4e", 0.1322, 0.1838, 0.487], ["H", "4e", 0.2143, 0.1928, 0.6372], ["H", "4e", 0.3912, 0.0535, 0.1583], ["H", "4e", 0.4286, 0.2633, 0.1221]], "relaxed_in": "r²SCAN", "starting_structure": "a measured one from the Crystallography Open Database"}, "values": {"magnetic_order": "ferromagnetic", "kind_of_order_is_decided_in_this_method": true, "net_moment_μB_per_formula_unit": 9.0, "magnetisation_T": 0.29, "site_moments_μB": {"Co1": 2.5, "Co2": 2.48, "N2": 0.03, "N3": 0.05, "N9": 0.05}, "list_of_orders": [{"order": "parallel spins", "energy_meV_per_magnetic_atom": 0}, {"order": "spins opposed in none of the Co2–Co2 pairs at 3.20 Å, none of the Co1–Co2 pairs at 3.66 Å, half at 5.44 Å and half of the Co2–Co2 pairs at 5.80 Å", "energy_meV_per_magnetic_atom": 0.8}, {"order": "spins opposed in none of the Co2–Co2 pairs at 3.20 Å, none of the Co1–Co2 pairs at 3.66 Å, all at 5.44 Å and all of the Co2–Co2 pairs at 5.80 Å", "energy_meV_per_magnetic_atom": 2.4}, {"order": "spins opposed in all of the Co2–Co2 pairs at 3.20 Å, none of the Co1–Co2 pairs at 3.66 Å, none at 5.44 Å and none of the Co2–Co2 pairs at 5.80 Å", "energy_meV_per_magnetic_atom": 8.5}]}, "ground_state": {"method": "r²SCAN", "program": "dft", "energy_above_hull_meV_per_atom": 368}, "notes_on_the_results": {"notes": ["By their coarse meshes of k-points, the list's energies can be several meV off.", "This is the lowest state found from 20 collinear starts. The list's distances and energies, per Co, are from rougher runs with fewer k-points, on the structure relaxed from parallel spins. With the full k-points, and relaxed only where that promised a gain, the best other state lies 0.9 meV per Co higher. The list leaves out further states, from +3.7 up.", "Without a U, the gap in r²SCAN of a compound with moments on an open d shell can be several times too narrow."]}}